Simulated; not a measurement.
{"formula": "Np3O8F2", "space_group": "P-1", "property": "refractive index and optical absorption", "method": {"name": "r²SCAN+rVV10 by independent particles, moved to HSE06's gap, without excitons, local fields, phonons or spin–orbit coupling", "program": "dft", "known_error": "We have no test on magnets, and in our tests on 54 other crystals with direct gaps over 1.2 eV, it missed the refractive index measured below the gap by 3% on average."}, "notes": ["Spin–orbit coupling, which is left out, splits a partly filled f shell, and may change the gap and this spectrum markedly.", "The onsets share the error of HSE06's gap. We have no test on such magnets, and in our tests on four magnetic dioxides of actinides HSE06 missed the measured gap by 0.3 eV on average.", "Coordinates of k are in the reciprocal axes of the conventional cell.", "The remaining notes are on the crystal's structure and ground state.", "A partly filled 5f shell has several states in r²SCAN, and a calculation can end in one that is up to 0.1 eV per atom above the lowest, with another gap and another ranking of the magnetic orders.", "The ground state's moments on neptunium are the spins alone, without the orbital moments that spin–orbit coupling brings. The real moments on neptunium, and their order, may be quite different, or they may vanish.", "r²SCAN puts the filled 5f levels of neptunium too high and the empty ones too low, so the real gap may be much wider than r²SCAN's, as it was by 1.5 to 2 eV in our tests of three dioxides.", "With spin–orbit coupling a gap in r²SCAN+rVV10 is usually too narrow, so it needn't be nearer the real one than the gap without.", "r²SCAN+rVV10 can choose the wrong magnetic order, or give one to a crystal that really has none."], "caution": "Some of these results are doubtful; see the notes after them.", "values": {"refractive_index_at_long_wavelengths": 1.97, "electronic_permittivity": 3.88, "refractive_index_at_589_nm": 2.02, "refractive_index_at_589_nm_by_polarisation": {"at 37° from a": 1.74, "at 28° from c": 2.1, "at 54° from a": 2.2}, "birefringence_at_long_wavelengths": 0.408, "birefringence_at_589_nm": 0.461, "abbe_number": 24, "onset_of_direct_absorption_at_1_per_μm_eV": 3.54, "onset_above_band_gap_eV": 0.18, "onset_of_direct_absorption_at_10_per_μm_eV": 4.4, "direct_absorption_at_589_nm_per_μm": 0, "efficiency_of_an_ideal_solar_cell_0.5_μm_thick_by_direct_absorption_percent": 0.7}, "structure": {"cell": {"a": 6.185, "b": 6.271, "c": 6.019, "alpha": 89.81, "beta": 74.62, "gamma": 68.79}, "sites": [["Np", "1a", 0, 0, 0], ["Np", "2i", 0.3326, 0.409, 0.2205], ["O", "2i", 0.0487, 0.729, 0.1632], ["O", "2i", 0.2395, 0.4776, 0.522], ["O", "2i", 0.3269, 0.8515, 0.7763], ["O", "2i", 0.4399, 0.3531, 0.9048], ["F", "2i", 0.1683, 0.1422, 0.2253]], "relaxed_in": "r²SCAN+rVV10", "starting_structure": "a calculated one from the Alexandria database"}, "ground_state": {"method": "r²SCAN+rVV10", "program": "dft", "energy_above_hull_meV_per_atom": 73, "magnetic_order": "ferrimagnetic", "kind_of_order_is_decided_in_this_method": false}, "notes_on_the_results": {"notes": ["Every transition is moved up by 2.08 eV, which makes the least direct gap 3.38 eV, as in HSE06. The band gap in HSE06 is 3.36 eV, and without phonons nothing is absorbed between the two.", "The transition across r²SCAN+rVV10's least direct gap, at the zone-boundary point k = (0, 0, 0.5), is forbidden or nearly so: its Kane energy 2|p|²/m is under 0.01 eV. No transition at that point up to 3.0 eV higher has a mean Kane energy of 1 eV.", "Some polarisation reaches 1 per μm at 3.51 eV, but from 3.94 to 4.10 eV none does, and only at 4.33 eV do they all. The first polarisation lies at 51° from a and the last at 38° from c, 69° apart. In between, the strongest absorption falls back to 0.27 per μm, at 4.00 eV.", "Up to 10 eV, the mean ε₂, smoothed by 0.1 eV, has peaks of 2.9 at 4.7 eV, 3.2 at 5.4 eV and 3.9 at 8.0 eV.", "The shift exceeds the gap that it corrects, so the strength of the absorption near the edge is uncertain. Where that absorption is strong, the index is uncertain too, even at long wavelengths. In a magnet one shift for all transitions is crude, and those within an ion's own shell, which colour many such crystals, are missing. Local fields would lower the index and the absorption most for light polarised perpendicular to its layers. In our tests on four layered semiconductors, that index less the one within the layers was 0.2 to 0.6 too high, so a large birefringence may be half the real one, and a small one many times too small or of the wrong sign. With Np, spin–orbit coupling could lower the edge by anything from almost nothing to about 1.2 eV, and no value from this spectrum is corrected for that. If p, d or f levels of Np form a band edge, spin–orbit coupling mixes them, which can brighten a weak or forbidden transition, though not one that parity forbids, and can shrink the spread between polarisations. r²SCAN+rVV10 misplaces the f levels of Np, so the transitions from or to them are unreliable.", "A weaker band lies below the main absorption, and the onset at 1 per μm may be either's.", "The remaining notes are on the crystal's structure and ground state.", "The crystal's relaxation moved far from the starting structure.", "The magnetic order is undecided, since the lowest states are too close to rank with confidence."]}, "run_times": {"this_property": ["HSE06 single point with band energies, 2 runs (13 atoms, 36 k-points, bands at 7 k-points, spin-polarised): 2.5 to 3.3 min each on 16 vCPUs (AMD EPYC).", "PBEsol+U single point, 2 runs (13 atoms, 12 k-points, spin-polarised): 7 to 9 s each on 4 vCPUs (AMD EPYC).", "PBEsol+U search for the lowest filling of the orbitals (13 atoms, 12 k-points, spin-polarised, light settings): 26 s on 4 vCPUs (AMD EPYC).", "r²SCAN+rVV10 single point with independent-particle optics, 2 runs (13 atoms, 216 k-points, spin-polarised): 63 s (1 k-point for the optics, 54 empty bands) and 6.5 min (80 empty bands, k·p interpolation between the k-points) on 16 vCPUs (AMD EPYC).", "Together these used 3.6 vCPU-hours."]}}